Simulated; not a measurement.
{"step": "W(CH3)2* → W(CH3)* + CH3*", "face": "W(110)", "about": "Part of a network of reactions for the thermal atomic layer deposition of W on itself. The slab was cut from the crystal at rev-vdW-DF2's lattice (a = 3.172 Å), and is 6.7 Å thick, with its lowest 50% of atoms held. In rev-vdW-DF2's tests of this slab with Cl, CO and an adatom, a finer k-mesh than the energies' moved an energy of adsorption by up to 0.04 eV (2.1%), a wider cell (where the site was the same) by 0.010 eV (0.5%), and more held layers by 0.02 eV (0.8%), where the percentages are of those energies' mean size.", "method": "Plane-wave PAW DFT in our DFT code. rev-vdW-DF2 made the structures and vibrations, from starts that learned potentials proposed, and r²SCAN+rVV10, optB88-vdW and RPBE are single points on those structures. optB88-vdW is close kin to rev-vdW-DF2, so their agreement shows little, and RPBE has no dispersion, so it binds large fragments too weakly. A star marks what is adsorbed. Each fragment is alone in its cell on a clean face, where a film that grows is crowded and rough. Energies are electronic, with no zero-point energy unless they say so. The slab is W64, with its lowest 32 atoms held, in a cell of 1.14 nm² by 25 Å, with a dipole correction. Its k-mesh is 3×3 for structures and 3×3 for energies, which are extrapolated from a Gaussian smearing of 0.2 eV. Each energy had a search for lower electronic states. rev-vdW-DF2's also tested for a magnet, and the other methods have spin only where it found one. Wavenumbers are with the slab held still, so by the reduced mass the stretch of a bond to one of its atoms is too low, by up to about half where that atom is much the lighter. Reactants and products are each at their lowest found, and apart, from runs that aren't among those timed here. Atoms count as bonded within 1.22 times the sum of their covalent radii plus 0.1 Å, and hollows of different stacking aren't told apart.", "search": "The learned potential PET-MAD began 18 scans and 40 guesses with the bonds half made, and refined the lowest, which it also tried at 24 other places. Another learned potential climbed from 32 copies of the lowest tops. DFT tried 4 of the lowest paths, and a lower one may exist. Moves between sites and conformers are taken to be faster than the step. One calculator jumped between all these structures, which is the likely cause of any warning on its trajectory's energy.", "known_errors": ["Against 15 barriers of small molecules on Ru, Rh, Ir and NiAl, derived from measurements (three are those of functionals that match molecular beams, one of them RPBE), the mean absolute error was 0.41 eV (46% of the mean size) in rev-vdW-DF2, 0.50 (55%) in r²SCAN+rVV10, 0.35 (39%) in optB88-vdW and 0.16 (18%) in RPBE. On average rev-vdW-DF2 put the 7 from the gas 0.56 eV (77%) too low, the 5 splittings on the surface 0.29 eV (31%) too low and the 3 recombinations 0.28 eV (22%) too high. In rev-vdW-DF2, 29 differences between them of over 0.2 eV (0.87 on average) were 58% off, and 86% had the right sign. So rev-vdW-DF2 missed our pass mark (0.2 eV and 25%, with differences under 50% off and 85% right in sign). RPBE met it. Trends between faces are barely tested. No measured case had a halogen, a precursor or a large ligand, or was on Mo or a silicide.", "In all 26 whole reactions that were checked against tabulated enthalpies (of metal halides, carbonyls and RuO₄), all four methods put the way from the gaseous precursor to the film too far uphill, by a mean 1.6 to 1.9 eV a molecule (47% to 57% of the mean size). Their spread doesn't show this error, and how it's shared among the steps is unknown.", "A random 162 steps were searched again on PET-MAD alone, about three times as hard and from another seed. In rev-vdW-DF2 its top was over 0.1 eV lower (about 14% of a typical barrier) in 24, and that much higher in 11. Only 10 of the lower ones were converged saddles that lead to the products, and those were at most 0.5 eV lower.", "As a test of the program alone, VASP made r²SCAN+rVV10 single points on the same structures for 1099 steps of smaller fragments without spin. Its barriers differed from our DFT code's by a mean 0.004 eV (0.6% of their mean size), and by at most 0.03."], "outcome": "The top is a saddle that was converged on DFT's forces, with a negative curvature along its mode. DFT relaxations from its two sides gave the structures before and after it. Those could stop at 0.05 eV/Å, so either may be a shelf and no true minimum.", "top_above_the_reactants_eV": {"rev-vdW-DF2": 0.7, "r²SCAN+rVV10": 0.78, "optB88-vdW": 0.71, "RPBE": 0.8, "range": "0.10 eV, 13% of their mean size (0.08 eV without RPBE)"}, "reaction_energy_eV": {"rev-vdW-DF2": 0.28, "r²SCAN+rVV10": 0.23, "optB88-vdW": 0.28, "RPBE": 0.13, "range": "0.15 eV, 65% of their mean size (0.05 eV without RPBE)", "signs": "agree"}, "rates": {"about": "By transition-state theory, at kT/h over the highest in free energy of the top and the two sides, with no tunnelling, diffusion or count of equivalent paths. Where two fragments meet, a constant is per site, and is to be multiplied by both coverages. The adsorbate's atoms vibrate harmonically on a rigid slab, with imaginary modes and those under 50 cm⁻¹ raised to that, which understates the entropy of what is loosely bound.", "°C": [200, 300, 400], "forward": {"rev-vdW-DF2_zero_point_change_to_the_top_eV": -0.02, "rev-vdW-DF2_prefactor_over_the_top_at_300_°C_per_s": "6.0e+12", "log10_rate_constant_per_s": {"rev-vdW-DF2": [5.6, 6.8, 7.7], "r²SCAN+rVV10": [4.8, 6.2, 7.2], "optB88-vdW": [5.5, 6.8, 7.7], "RPBE": [4.5, 6.0, 7.0], "range": [1.1, 0.8, 0.7], "range_without_RPBE": [0.8, 0.6, 0.5]}}, "backward": {"rev-vdW-DF2_zero_point_change_to_the_top_eV": 0.01, "rev-vdW-DF2_prefactor_over_the_top_at_300_°C_per_s": "2.6e+11", "log10_rate_constant_per_s": {"rev-vdW-DF2": [7.0, 7.7, 8.2], "r²SCAN+rVV10": [5.6, 6.6, 7.3], "optB88-vdW": [6.9, 7.6, 8.2], "RPBE": [4.3, 5.5, 6.3], "range": [2.7, 2.2, 1.9], "range_without_RPBE": [1.4, 1.1, 0.9]}}}, "in_rev-vdW-DF2": {"apart": {"W(CH3)2*": "W to 4 W; C to 1 W (×2); H to 1 W (×2)", "W(CH3)*": "W to 4 W", "CH3*": "C to 3 W"}, "along_the_path": {"before": {"eV_against_the_top_on_the_structures_mesh": -0.7, "parting_W1–C6_Å": 2.18, "bonded": "W to 4 W; C to 1 W (×2); H to 1 W (×2)"}, "top": {"eV_against_the_top_on_the_structures_mesh": 0.0, "parting_W1–C6_Å": 3.33, "bonded": "W to 4 W; C to 1 W; H to 1 W (×2); C to 2 W"}, "after": {"eV_against_the_top_on_the_structures_mesh": -0.28, "parting_W1–C6_Å": 4.01, "bonded": "W to 4 W; C to 1 W; C to 3 W"}}, "at_the_top": {"bonds_to_the_slab_Å": {"W1–W(s)": [2.49, 2.51, 2.88, 2.91], "C2–W(s)": [2.45], "H3–W(s)": [2.13], "C6–W(s)": [2.27, 2.49], "H7–W(s)": [2.1]}, "own_bonds_Å": {"W1–C2": 2.13, "C2–H3": 1.14, "C2–H4": 1.11, "C2–H5": 1.11, "C6–H7": 1.15, "C6–H8": 1.1, "C6–H9": 1.12}, "bader_charge_e": -0.74, "bader_charges_e": {"W1": 0.2, "C2": -0.5, "H3": 0.01, "H4": 0.03, "H5": 0.03, "C6": -0.45, "H7": -0.05, "H8": 0.01, "H9": -0.02}, "work_function_eV": {"clean": 5.02, "with_it": 4.15}, "d_band_centre_of_the_bonded_atoms_when_clean_eV": 0.0, "largest_move_of_a_slab_atom_Å": 0.15, "wavenumbers_cm-1": "61i 69 98 148 164 186 260 282 325 403 440 550 583 616 674 1219 1231 1241 1277 1356 1388 2434 2474 2754 2859 2906 2936", "structure_Å": "W1 0.00 0.00 1.95; C2 1.69 -1.13 2.58; H3 2.54 -1.73 2.13; H4 2.20 -0.37 3.20; H5 1.15 -1.87 3.21; C6 -2.92 1.60 1.99; H7 -4.05 1.41 2.12; H8 -2.78 2.59 2.47; H9 -2.53 0.83 2.71; W(s) -0.87 -1.33 0.03; W(s) -1.75 1.29 0.07; W(s) 1.89 -1.28 0.15; W(s) 0.99 1.32 0.05; W(s) -4.46 1.32 0.06"}}, "run_times": ["a search for a fragment's poses with the learned potential PET-MAD (73 atoms): 448 s on 16 vCPUs (Intel Xeon).", "a search for a step's saddles with the learned potential PET-MAD (73 atoms): 841 s on 16 vCPUs (AMD EPYC).", "rev-vdW-DF2 search for a saddle and its ends in our DFT code, with the learned potential PET-MAD choosing the steps, 2 runs (73 atoms): 957 to 3,670 s each on 16 vCPUs (AMD EPYC, Intel Xeon).", "rev-vdW-DF2 relaxation of a slab in our DFT code (64 atoms): 78 s on 16 vCPUs (Intel Xeon).", "rev-vdW-DF2 single point on a slab in our DFT code, with a search for lower electronic states, 3 runs (64 to 73 atoms): 122 to 944 s each on 16 vCPUs (AMD EPYC, Intel Xeon).", "r²SCAN+rVV10 single point on a slab in our DFT code, with a search for lower electronic states, 2 runs (64 to 73 atoms): 151 to 320 s each on 16 vCPUs (AMD EPYC, Intel Xeon).", "optB88-vdW single point on a slab in our DFT code, with a search for lower electronic states, 2 runs (64 to 73 atoms): 45 to 75 s each on 16 vCPUs (AMD EPYC, Intel Xeon).", "RPBE single point on a slab in our DFT code, with a search for lower electronic states, 2 runs (64 to 73 atoms): 29 to 86 s each on 16 vCPUs (AMD EPYC, Intel Xeon).", "searches for saddles and their ends with a learned potential, and not DFT (73 atoms): 6 s on one shared H100.", "rev-vdW-DF2 force constants of an adsorbate by finite differences in our DFT code, 2 runs (73 atoms): 800 to 1,066 s each on 16 vCPUs (AMD EPYC)."]}